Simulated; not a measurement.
{"formula": "CrF3", "space_group": "R-3c", "property": "relaxed structure and ground state", "method": {"name": "LDA", "program": "dft", "in_general": "The crystal is relaxed with density functional theory in a plane-wave PAW code, using LDA, the local density approximation, with spin. DFT starts from a learned potential's guess (PET-MAD or PET-OMat) where that lies near the starting structure, and from the starting structure too where the guess goes far. A few collinear magnetic orders are tried wherever a moment survives, and the relaxation keeps the starting symmetry unless such an order lowers it. All this is at 0 K, for perfectly ordered crystals, without zero-point energy, spin–orbit coupling, a Hubbard U or long-range dispersion forces.", "caveats": ["Its PAW files were made for PBE, and in tests two programs' LDA formation energies typically differed by 0.01 eV per atom, and by 0.02 in oxides."]}, "structure": {"cell": {"a": 4.806, "c": 13.031}, "sites": [["Cr", "6b", 0, 0, 0], ["F", "18e", 0.3662, 0, 0.25]], "relaxed_in": "LDA", "starting_structure": "a measured one from the Crystallography Open Database", "before_relaxation": {"space_group": "R-3c", "cell": {"a": 4.986, "c": 13.214}, "sites": [["Cr", "6b", 0, 0, 0], ["F", "18e", 0.3847, 0, 0.25]]}}, "values": {"volume_Å3_per_atom": 10.86, "density_g_per_cm3": 4.17, "formation_energy_eV_per_atom": -2.756, "band_gap_eV": 1.43, "least_direct_gap_eV": 1.51, "magnetic_order": "antiferromagnetic", "net_spin_moment_μB_per_formula_unit": 0.0, "largest_atomic_spin_moment_μB": 2.22}, "measured": ["Measured at an unlisted temperature: a = 4.986 Å and c = 13.214 Å (Acta Crystallographica B, 2004; COD 2102652). The relaxed volume is 8.4% smaller. In the measured cell, the relaxed fractional coordinates put every atom within 0.10 Å of its measured place."], "notes_on_the_results": {"notes": ["Relaxed CrF₃: space group R-3c, 8 atoms in the primitive cell, 10.86 Å³ per atom, 4.17 g/cm³", "Neighbours: Cr has 6 F at 1.88 Å [CrF₆ octahedron]. F has 2 Cr at 1.88 Å (140° apart). The shortest Cr–Cr distance is 3.52 Å.", "Formation energy: −2.756 eV per atom, from bcc Cr (space group Im-3m) and F₂ molecules.", "Magnetism: antiferromagnetic, with no net moment. Spins are opposed in all of the Cr–Cr pairs at 3.52 Å and in none at 4.81 Å. The spins form alternating (001) layers, 2.2 Å apart. The moments within atomic spheres, whose radii are about 0.4 of each atom's shortest bond and so grow with it, are Cr ±2.22 μB.", "This is the lowest state found from eight collinear starts. On the structure relaxed from parallel spins, rougher runs with fewer k-points give the states these energies in meV per Cr, by the share of Cr–Cr pairs that are opposed: this order (all at 3.51 Å and none at 4.77 Å), −9.4; 5/6 at 3.51 Å and 1/3 at 4.77 Å, −7.3; 2/3 at 3.51 Å and 2/3 at 4.77 Å, −5.7; half at 3.51 Å and none at 4.77 Å, −4.1; parallel, 0. With each relaxed and with the full k-points, this state lies 13.9 meV per Cr below parallel spins. The list leaves out further states, from −3.1 up.", "Band gap (LDA): 1.43 eV, indirect, from the zone-boundary point k = (0, 0, 1.5) to a point near k = (0, 0.22, 0.41). The least direct gap is 1.51 eV, at a point near k = (0, 0.37, 0.74). Here k is in the reciprocal axes of the conventional cell."]}, "run_times": {"this_calculation": ["The learned potential PET-OMat, first guess at the structure, which DFT may not use (8 atoms): 12 s on 4 vCPUs (Intel Xeon).", "LDA single point, 11 runs: from 2 s (8 atoms, 4×4×4 k-mesh, spin-polarised, light settings) to 10 s (16 atoms, 32 k-points, spin-polarised, light settings) on 4 vCPUs, summing to 52 s.", "LDA relaxation, 2 runs (8 atoms, spin-polarised): 4 s (100 k-points, 7 steps) and 5 s (6×6×6 k-mesh, 8 steps) on 4 vCPUs (AMD EPYC).", "LDA relaxation (16 atoms, 64 k-points, spin-polarised, 6 steps): 5 s on 16 vCPUs (AMD EPYC).", "LDA single point with band energies, 2 runs (8 atoms, 448 k-points, spin-polarised): 6 s (bands at 70 k-points) and 8 s (bands at 146 k-points) on 4 vCPUs (AMD EPYC).", "Together these used 7.1 vCPU-minutes."]}}